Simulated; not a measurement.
{"formula": "Bi3O4Cl", "space_group": "C2/c", "property": "relaxed structure and ground state", "method": {"name": "HSEsol", "program": "dft", "in_general": "The crystal is relaxed with density functional theory in a plane-wave PAW code, using HSEsol, a hybrid of PBEsol with a quarter of exact exchange at short range, with spin. DFT starts from a learned potential's guess (PET-MAD or PET-OMat) where that lies near the starting structure, and from the starting structure too where the guess goes far. A few collinear magnetic orders are tried wherever a moment survives, and the relaxation keeps the starting symmetry unless such an order lowers it. All this is at 0 K, for perfectly ordered crystals, without zero-point energy, spin–orbit coupling, a Hubbard U or long-range dispersion forces. Here r²SCAN relaxes each crystal first and searches its magnetic orders. HSEsol then relaxes it again on a coarser k-mesh, and its energy is corrected to the usual mesh by the change that r²SCAN shows between the two. In HSE06, where we tested it, that leaves an error of about 2 meV per atom in an insulator, and up to 20 in a metal. Where both functionals give a crystal no moments and a gap of over 0.15 eV, and r²SCAN shows that the coarser mesh displaces its structure, that is corrected in the same way.", "caveats": ["Spin–orbit coupling, which is left out, may narrow this gap. In our tests on 266 insulators with bismuth, pooled over methods from PBE and r²SCAN to hybrids and G₀W₀, it took 0.45 eV off the gap in the median, and up to 1.7.", "HSEsol keeps HSE06's screening length, which HSE06's authors chose partly by its agreement with 13 solids' measured band gaps, and this crystal may have been among them."]}, "values": {"volume_Å3_per_atom": 18.37, "density_g_per_cm3": 8.21, "formation_energy_eV_per_atom": -1.231, "band_gap_eV": 3.58, "least_direct_gap_eV": 3.58, "magnetic_order": "none"}, "structure": {"cell": {"a": 19.142, "b": 5.628, "c": 5.666, "beta": 105.61}, "sites": [["Bi", "4e", 0, 0.704, 0.25], ["Bi", "8f", 0.1466, 0.2052, 0.4367], ["O", "8f", 0.0652, 0.431, 0.4823], ["O", "8f", 0.0937, 0.0393, 0.1087], ["Cl", "4c", 0.25, 0.25, 0]], "relaxed_in": "HSEsol", "starting_structure": "a measured one from the Crystallography Open Database", "before_relaxation": {"space_group": "C2/c", "cell": {"a": 19.281, "b": 5.648, "c": 5.695, "beta": 105.65}, "sites": [["Bi", "4e", 0, 0.7075, 0.25], ["Bi", "8f", 0.1466, 0.2078, 0.4332], ["O", "8f", 0.0651, 0.4337, 0.4794], ["O", "8f", 0.0931, 0.0381, 0.1074], ["Cl", "4c", 0.25, 0.25, 0]]}}, "measured": ["Measured at an unlisted temperature: a = 19.281 Å, b = 5.648 Å, c = 5.695 Å and β = 105.65° (Zeitschrift für Kristallographie - New Crystal Structures 213, 695, 1998; COD 8101670). The relaxed volume is 1.6% smaller. In the measured cell, the relaxed fractional coordinates put every atom within 0.03 Å of its measured place."], "notes_on_the_results": {"notes": ["Relaxed Bi₃O₄Cl: space group C2/c, 16 atoms in the primitive cell, 18.37 Å³ per atom, 8.21 g/cm³", "Neighbours: Bi1 has 8 O (4 at 2.18 to 2.34 and 4 at 2.73 to 2.86 Å). Bi2 has 3 O (2 at 2.08 and 1 at 2.10 Å) and 4 Cl at 3.20 to 3.61 Å [BiO₃ trigonal pyramid; 1 more O at 3.33 Å]. O1 has 3 Bi (1 at 2.08, 1 at 2.18 and 1 at 2.34 Å). O2 has 4 Bi (2 at 2.08 to 2.10 and 2 at 2.73 to 2.86 Å, the nearest two 122° apart). Cl has 8 Bi at 3.20 to 3.61 Å. The shortest Bi–Bi distance is 3.65 Å.", "Formation energy: −1.231 eV per atom, from rhombohedral Bi (space group R-3m), O₂ molecules and Cl₂ molecules.", "Magnetism: no moments.", "r²SCAN had relaxed the crystal to 19.09 Å³ per atom.", "Band gap (HSEsol): 3.58 eV, direct, at the zone-boundary point k = (1, 0, 0). Spin–orbit coupling, which is left out, may narrow this gap. In our tests on 266 insulators with bismuth, pooled over methods from PBE and r²SCAN to hybrids and G₀W₀, it took 0.45 eV off the gap in the median, and up to 1.7. On this structure r²SCAN's gap is 3.06 eV, from the zone-boundary point k = (0.5, 0.5, 0) to the zone-boundary point k = (1, 0, 0), and its least direct gap is 3.12 eV. Here k is in the reciprocal axes of the conventional cell."]}, "run_times": {"this_calculation": ["r²SCAN single point, 2 runs (16 atoms): 4 s (9 k-points) and 10 s (36 k-points, spin-polarised) on 4 vCPUs (AMD EPYC).", "r²SCAN single point (16 atoms, 128 k-points): 5 s on 16 vCPUs (AMD EPYC).", "r²SCAN relaxation, 2 runs (16 atoms): 17 s (128 k-points, 2 steps) and 24 s (36 k-points, 8 steps) on 4 vCPUs (Intel Xeon 6975P-C).", "HSEsol relaxation (16 atoms, 9 k-points, 9 steps): 5.2 min on 16 vCPUs (Intel Xeon).", "r²SCAN single point with band energies (16 atoms, 32 k-points, bands at 60 k-points): 7 s on 16 vCPUs (AMD EPYC).", "r²SCAN single point with band energies (16 atoms, 32 k-points, bands at 15 k-points): 8 s on 4 vCPUs (AMD EPYC).", "HSEsol single point with band energies (16 atoms, 20 k-points, bands at 4 k-points): 44 s on 16 vCPUs (AMD EPYC).", "Together these used 1.7 vCPU-hours."]}}